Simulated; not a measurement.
{"formula": "Sr2UHfP4", "space_group": "P2/m", "property": "band gap", "method": {"name": "HSE06, without phonons or spin–orbit coupling", "program": "dft", "known_error": "In our tests HSE06 closed several narrow gaps, of up to 0.3 eV, and an optical one of 0.75 eV. A zero can also be false where the real crystal has a lower symmetry."}, "notes": ["The run keeps the crystal's symmetry, so it could miss a gap that needs orbitals or charges to order.", "The remaining notes are on the crystal's structure and ground state.", "A partly filled 5f shell has several states in r²SCAN, and a calculation can end in one that is up to 0.1 eV per atom above the lowest, with another gap and another ranking of the magnetic orders. In our tests, r²SCAN's volumes for metals with moments on uranium ran from 4% too small to 7% too large.", "DFT can miss strong correlation in the 5f bands of uranium, so the real states at the Fermi level may be quite different.", "r²SCAN can give a metal moments that are too large, or that the real one lacks, and can choose the wrong order."], "caution": "The crystal's structure or ground state is in some doubt; see the notes after the results.", "structure": {"cell": {"a": 6.98, "b": 4.042, "c": 7.262, "beta": 108.54}, "sites": [["Sr", "1a", 0, 0, 0], ["Sr", "1e", 0.5, 0.5, 0], ["U", "1f", 0, 0.5, 0.5], ["Hf", "1g", 0.5, 0, 0.5], ["P", "2m", 0.2486, 0, 0.7119], ["P", "2n", 0.2722, 0.5, 0.2909]], "relaxed_in": "r²SCAN", "starting_structure": "a calculated one from the Alexandria database"}, "values": {"band_gap_eV": 0.0}, "ground_state": {"method": "r²SCAN", "program": "dft", "energy_above_hull_meV_per_atom": 5, "band_gap_eV": 0.0, "band_gap_with_spin_orbit_eV": 0.0, "magnetic_order": "ferromagnetic", "kind_of_order_is_decided_in_this_method": false}, "notes_on_the_results": {"notes": ["It isn't counted as a half-metal in HSE06: the minority spin has a gap of 0.43 eV, but the Fermi level lies at or beyond its upper edge.", "The remaining notes are on the crystal's structure and ground state.", "The ground state's moments on uranium are the spins alone, without the orbital moments that spin–orbit coupling brings. The real moments on uranium, and their order, may be quite different, and in many such metals they vanish.", "The magnetic order is undecided, since the lowest states are too close to rank with confidence."]}, "run_times": {"this_property": ["HSE06 single point with band energies, 2 runs (8 atoms, 80 k-points, bands at 7 k-points, spin-polarised): 6.8 to 10 min each on 16 vCPUs (Intel Xeon).", "PBEsol+U single point, 3 runs (8 atoms, 18 k-points, spin-polarised): 11 to 55 s each on 4 vCPUs (Intel Xeon), summing to 79 s.", "PBEsol+U search for the lowest filling of the orbitals (8 atoms, 18 k-points, spin-polarised, light settings): 23 s on 4 vCPUs (Intel Xeon).", "Together these used 4.7 vCPU-hours."]}}